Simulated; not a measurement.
{"formula": "Cu2Au4ZnIn", "space_group": "R-3m", "property": "relaxed structure and formation energy", "method": {"name": "r²SCAN", "program": "dft", "known_error": "On alloys and other crystals with few anions or none in our tests, it missed measured formation enthalpies by 0.05 eV per atom and volumes by 1.5% on average. Its competing phases and elements may have used any of our builds. Put on one zero, their energies agreed within 0.13 meV per atom in nine of ten, but about one magnetic run in fifty ended in another state."}, "notes": ["A learned potential took the relaxation's first steps, and DFT finished it. No distortion of lower symmetry was looked for, except any that an order of spins or orbitals brings, so the crystal may be unstable against one.", "The values with spin–orbit coupling rest on a further run, with no atom moved. All the others leave it out.", "The hull is built from a list of measured and predicted phases of these elements, in the same method. Most of those were relaxed by a learned potential and then loosely by DFT, which in a few left the potential's cell as it was.", "In our tests the cohesive energies of 22 transition metals missed by 0.4 eV per atom on average, and a compound carries its elements' errors in proportion.", "The states at the Fermi level are averaged over about 0.1 eV.", "A label such as Au1 counts that element's sites, in the structure's order.", "The formation energy is relative to fcc Cu, fcc Au, hcp Zn and tetragonal In.", "Our list of phases has no other structure of this formula, so none was compared."], "structure": {"cell": {"a": 4.477, "c": 22.14}, "sites": [["Cu", "6c", 0, 0, 0.2485], ["Au", "6c", 0, 0, 0.1178], ["Au", "6c", 0, 0, 0.3699], ["Zn", "3a", 0, 0, 0], ["In", "3b", 0, 0, 0.5]], "relaxed_in": "r²SCAN", "before_relaxation": {"source": "a calculated one from the Alexandria database", "space_group": "R-3m", "cell": {"a": 4.563, "c": 22.118}, "sites": [["Cu", "6c", 0, 0, 0.248], ["Au", "6c", 0, 0, 0.1191], ["Au", "6c", 0, 0, 0.37], ["Zn", "3a", 0, 0, 0], ["In", "3b", 0, 0, 0.5]]}}, "values": {"formation_energy_eV_per_atom": -0.127, "energy_above_hull_meV_per_atom": 33, "cohesive_energy_eV_per_atom": 3.3, "band_gap_eV": 0.0, "states_at_fermi_level_per_eV_per_atom": 0.27, "unenhanced_sommerfeld_coefficient_mJ_per_K2_per_mol_of_atoms": 0.63, "density_g_per_cm3": 14.2, "volume_Å3_per_atom": 16.01, "magnetic_order": "none", "formation_energy_with_spin_orbit_eV_per_atom": -0.132, "band_gap_with_spin_orbit_eV": 0.0, "states_at_fermi_level_with_spin_orbit_per_eV_per_atom": 0.28, "dimensions_of_bonding": 3, "is_polar": false, "nearest_neighbours_Å": {"Au–Zn": 2.61, "Cu–Au": 2.69, "Au–In": 2.8}, "neighbours": {"Cu": "8 Au (4 at 2.69, 3 at 2.80 and 1 at 2.89 Å) and 3 In at 3.16 Å", "Au1": "1 Zn at 2.61 Å, 4 Cu (3 at 2.69 and 1 at 2.89 Å), 3 In at 2.80 Å and 3 Au at 3.15 Å", "Au2": "4 Cu (1 at 2.69 and 3 at 2.80 Å), 3 Zn at 2.71 Å, 1 In at 2.88 Å and 6 Au (3 at 3.05 and 3 at 3.15 Å)", "Zn": "8 Au (2 at 2.61 and 6 at 2.71 Å) [cube]", "In": "8 Au (6 at 2.80 and 2 at 2.88 Å) and 6 Cu at 3.16 Å"}, "shortest_distances_of_other_pairs_Å": {"Cu–Zn": 3.2}, "lowest_mixture_of_other_formulas": [{"formula": "CuAu2Zn", "space_group": "Fm-3m", "share_of_atoms": 0.5, "formation_energy_eV_per_atom": -0.153, "structure_is_from": "the Materials Project"}, {"formula": "CuAu", "space_group": "P4/mmm", "share_of_atoms": 0.25, "formation_energy_eV_per_atom": -0.055, "structure_is_from": "the Materials Project"}, {"formula": "AuIn", "space_group": "Cmcm", "share_of_atoms": 0.25, "formation_energy_eV_per_atom": -0.28, "structure_is_from": "our own calculations"}], "energy_above_that_mixture_meV_per_atom": 33}, "notes_on_the_results": {"notes": ["No lower state came from starting with parallel spins."]}, "run_times": {"relaxation_and_ground_state": ["The learned potential PET-MAD, first guess at the structure, which DFT may not use (8 atoms): 18 s on 4 vCPUs (AMD EPYC).", "r²SCAN single point, 5 runs (8 atoms): from 9 s (75 k-points, spin-polarised) to 20 s (864 k-points) on 4 vCPUs (AMD EPYC), summing to 64 s.", "r²SCAN relaxation (8 atoms, 338 k-points, 5 steps): 19 s on 4 vCPUs (AMD EPYC).", "r²SCAN single point with band energies (8 atoms, 392 k-points, bands at 180 k-points): 11 s on 16 vCPUs (AMD EPYC).", "r²SCAN single point with density of states (8 atoms, 196 k-points, 1,568-point k-mesh for the density of states): 24 s on 4 vCPUs (AMD EPYC).", "r²SCAN+SOC single point with density of states (8 atoms, 196 k-points, 1,568-point k-mesh for the density of states): 23 s on 16 vCPUs (AMD EPYC).", "Together these used 17 vCPU-minutes."]}}